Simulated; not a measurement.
{"formula": "C13H10Br2N2O", "space_group": "C2/c", "property": "relaxed structure and formation energy", "method": {"name": "r²SCAN+rVV10", "program": "dft", "known_error": "On molecular and organic crystals with hydrogen in our tests, none with a Hubbard U, it put 14 formation energies 0.1 eV per atom below their measured enthalpies, and made volumes 5% too small, on average. Its competing phases and elements may have used any of our builds. Put on one zero, their energies agreed within 0.13 meV per atom in nine of ten, but about one magnetic run in fifty ended in another state."}, "notes": ["The hull is built from a list of measured and predicted phases of these elements, in the same method. Most of those were relaxed by a learned potential and then loosely by DFT, which in a few left the potential's cell as it was.", "The formation energy leaves out zero-point energy, which matters with so much hydrogen, and in our tests those of compounds rich in N–H bonds lay 0.06 to 0.19 eV per atom below their measured enthalpies.", "The cohesive energy is relative to free atoms, and not to free molecules.", "An organic compound can lie far above the hull and still keep, since its bonds change only over high barriers.", "The groups are judged by their atoms' distances, and leave out bonds to metals.", "A label such as C1 counts that element's sites, in the structure's order.", "The formation energy is relative to graphite, H₂ molecules, O₂ molecules, N₂ molecules and solid Br₂.", "Our list of phases has no other structure of this formula, so none was compared.", "In a crystal of molecules, the gap in r²SCAN+rVV10 was typically 35 to 45% narrower than by G₀W₀ in our tests."], "values": {"formation_energy_eV_per_atom": -0.091, "energy_above_hull_meV_per_atom": 281, "cohesive_energy_eV_per_atom": 5.05, "band_gap_eV": 3.55, "gap_is_direct": false, "least_direct_gap_eV": 3.6, "density_g_per_cm3": 2.02, "volume_Å3_per_atom": 10.89, "magnetic_order": "none", "covalent_groups_of_non_metals_per_formula_unit": {"C13H10Br2N2O": 1}, "dimensions_of_bonding": 0, "is_polar": false, "nearest_neighbours_Å": {"H–N": 1.02, "C–H": 1.08, "C–O": 1.24, "C–C": 1.39, "C–Br": 1.9}, "neighbours": {"C1": "1 O at 1.24 Å and 2 N at 1.37 Å", "C2, C4, C5 and C7": "1 H at 1.08 Å and 2 C at 1.39 Å (C–C–C 119 to 121°)", "C3": "2 C at 1.39 Å and 1 N at 1.41 Å", "C6": "2 C at 1.39 Å (121° apart) and 1 Br at 1.90 Å", "H1": "1 N at 1.02 Å, facing 1 O at 1.94 Å (N–H···O 149°)", "H2, H3, H4 and H5": "1 C at 1.08 Å", "O": "1 C at 1.24 Å", "N": "1 H at 1.02 Å and 2 C at 1.37 and 1.41 Å (C–N–C 124°)", "Br": "1 C at 1.90 Å"}, "lowest_mixture_of_other_formulas": [{"formula": "C", "share_of_atoms": 0.464}, {"formula": "NH4Br", "space_group": "P-43m", "share_of_atoms": 0.429, "formation_energy_eV_per_atom": -0.6, "structure_is_from": "the Materials Project"}, {"formula": "H2O", "space_group": "R-3", "share_of_atoms": 0.107, "formation_energy_eV_per_atom": -1.067, "structure_is_from": "the Materials Project"}], "energy_above_that_mixture_meV_per_atom": 281}, "structure": {"cell": {"a": 27.844, "b": 4.593, "c": 9.556, "beta": 93.68}, "sites": [["C", "4e", 0, 0.1422, 0.25], ["C", "8f", 0.0679, 0.3248, 0.4972], ["C", "8f", 0.0742, 0.1042, 0.3998], ["C", "8f", 0.1073, 0.4401, 0.5747], ["C", "8f", 0.1203, -0.0045, 0.3834], ["C", "8f", 0.1529, 0.3294, 0.556], ["C", "8f", 0.1598, 0.1065, 0.4617], ["H", "8f", 0.0353, 0.2367, 0.8011], ["H", "8f", 0.0323, 0.4034, 0.5152], ["H", "8f", 0.1024, 0.3877, 0.15], ["H", "8f", 0.1253, 0.1775, 0.8088], ["H", "8f", 0.1954, 0.0211, 0.4483], ["O", "4e", 0, 0.4122, 0.25], ["N", "8f", 0.0349, 0.0188, 0.8209], ["Br", "8f", 0.2066, 0.4834, 0.6645]], "relaxed_in": "r²SCAN+rVV10", "before_relaxation": {"source": "a measured one from the Crystallography Open Database", "space_group": "C2/c", "cell": {"a": 28.064, "b": 4.608, "c": 10.086, "beta": 95.47}, "sites": [["C", "4e", 0, 0.153, 0.25], ["C", "8f", 0.0683, 0.3189, 0.4941], ["C", "8f", 0.0744, 0.1166, 0.3964], ["C", "8f", 0.1072, 0.4311, 0.5714], ["C", "8f", 0.1202, 0.0213, 0.3787], ["C", "8f", 0.1524, 0.334, 0.5517], ["C", "8f", 0.1594, 0.1277, 0.457], ["H", "8f", 0.033, 0.1944, 0.8129], ["H", "8f", 0.0376, 0.3804, 0.508], ["H", "8f", 0.1029, 0.4295, 0.1359], ["H", "8f", 0.1246, 0.1158, 0.8134], ["H", "8f", 0.19, 0.0609, 0.4459], ["O", "4e", 0, 0.4181, 0.25], ["N", "8f", 0.0349, 0.0084, 0.8178], ["Br", "8f", 0.2057, 0.4814, 0.6609]]}}, "measured": ["Measured at 298 K: a = 28.064 Å, b = 4.608 Å, c = 10.086 Å and β = 95.47° (Chutia and Das, Dalton transactions, 2014; COD 7032100). The relaxed volume is 6.1% smaller. In the measured cell, the relaxed fractional coordinates put every atom but H within 0.13 Å of its measured place, and every H within 0.29 Å. A measured place of H is often rough, above all where it was found with X-rays, which hardly see H and put it too near the atom that it is bonded to."], "notes_on_the_results": {"notes": ["DFT reaches this structure both by itself and after a learned potential has taken the relaxation's first steps. No distortion of lower symmetry was looked for, except any that an order of spins or orbitals brings, so the crystal may be unstable against one.", "Its volume ends 6% smaller than in the measured structure from which it began. The calculation leaves out thermal and zero-point expansion.", "The strongest bonds, judged by their lengths, form separate C₁₃H₁₀ON₂Br₂ groups, and the shortest contact between those is H–O at 1.94 Å. Between atoms other than H it is O–N at 2.85 Å.", "No moments survive from a start with parallel spins.", "The band gap is indirect, from a point near k = (0.42, 0.5, −0.31) to Γ. The least direct gap lies at Γ. Here k is in the reciprocal axes of the conventional cell."]}, "run_times": {"relaxation_and_ground_state": ["The learned potential PET-MAD, first guess at the structure, which DFT may not use (56 atoms): 23 s on 4 vCPUs (Intel Xeon).", "r²SCAN+rVV10 single point, 2 runs (56 atoms, 25 k-points, spin-polarised): 9 to 35 s each on 16 vCPUs.", "r²SCAN+rVV10 relaxation, 4 runs (56 atoms): from 19 s (25 k-points, 13 steps) to 28 s (10 k-points, 10 steps) on 16 vCPUs, summing to 91 s.", "r²SCAN+rVV10 single point with band energies, 2 runs (56 atoms, 25 k-points): 23 s (bands at 29 k-points) and 33 s (bands at 61 k-points) on 16 vCPUs (Intel Xeon).", "Together these used 52 vCPU-minutes."]}}